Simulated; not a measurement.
{"formula": "Ag2O3", "space_group": "Fdd2", "property": "surface energy and band edges", "of": {"face": "(1 1 1)", "terminations": ["half a plane of O, with O at 0.33 Å and AgO at 1.17 Å beneath it as cut", "half a plane of O, with Ag at 0.46 Å beneath it as cut"]}, "method": {"name": "r²SCAN on a slab", "program": "dft"}, "notes": ["The cut leaves half of one plane on each side, and a face that ends in a whole plane can have very different values.", "The slab's two sides differ, so its energy and stress are their means, and any pair of numbers is in the order of the terminations.", "The slab is bare and stoichiometric. A learned potential (PET-OMat) chose its cut.", "The remaining notes are on the crystal's structure and ground state.", "In our tests on oxides and fluorides of Cu or Ag that is beyond divalent, the gap in r²SCAN was typically 45 to 65% narrower than HSE06's, which may itself be too wide."], "caution": "Some of these results are doubtful; see the notes after them.", "structure": {"cell": {"a": 10.497, "b": 12.904, "c": 3.694}, "sites": [["Ag", "16b", 0.1175, 0.2035, 0], ["O", "8a", 0, 0, 0.0864], ["O", "16b", 0.0173, 0.3323, 0.1198]], "relaxed_in": "r²SCAN", "starting_structure": "a measured one from the Crystallography Open Database", "slab": {"atoms": 120, "thickness_A": 20.2, "surface_cell": {"a": 6.71, "b": 11.13, "gamma": 95.2}}}, "values": {"mean_surface_energy_J_per_m2": null, "ionisation_energy_eV": null, "electron_affinity_eV": null}, "ground_state": {"method": "r²SCAN", "program": "dft", "energy_above_hull_meV_per_atom": 86, "magnetic_order": "none"}, "notes_on_the_results": {"notes": ["As cut, the slab has an electric field inside, from a polar cut or from charge that passes between its sides, and it wasn't relaxed. Another termination of this face needn't have one. Such a field tilts a slab's levels, and makes its energy depend on its thickness. So its figures are unreliable, and none is given as a value.", "The cut breaks 6.7 Ag–O (2.02 to 2.05 Å) bonds per nm², besides 6.7 Ag–O (2.73 Å) contacts, for the two new faces together."], "on_the_method": {"known_error": "None applies, since it gives no value."}}, "run_times": {"this_property": ["The learned potential PET-OMat, first guess at the structure, which DFT may not use (10 atoms): 11 s on 4 vCPUs (AMD EPYC).", "The learned potential PET-OMat, screening and relaxations of candidate slabs, 3 runs (at most 128 atoms): from 76 s (1 face) to 6.5 min (13 faces) on 16 vCPUs (AMD EPYC), summing to 10 min.", "r²SCAN single point, 19 runs: from 19 s (20 atoms, 140 k-points) to 32 min (80 atoms, 72 k-points, cell with vacuum) on 16 vCPUs, summing to 2.3 h.", "r²SCAN single point, 5 runs: from 41 s (10 atoms, 288 k-points) to 2.4 min (20 atoms, 48 k-points, cell with vacuum) on 4 vCPUs, summing to 6.7 min.", "r²SCAN single point (120 atoms, 45 k-points, cell with vacuum): 14 min on 32 vCPUs (AMD EPYC).", "r²SCAN relaxation in a fixed cell, 7 runs (cell with vacuum): from 62 s (20 atoms, 24 k-points, 5 steps) to 54 min (80 atoms, 30 k-points, 10 steps) on 16 vCPUs, summing to 98 min.", "r²SCAN single point with band energies, 3 runs (cell with vacuum): from 98 s (30 atoms, 48 k-points, bands at 46 k-points) to 34 min (80 atoms, 72 k-points, bands at 20 k-points) on 16 vCPUs (AMD EPYC), summing to 40 min.", "r²SCAN single point with band energies (10 atoms, 192 k-points, bands at 1 k-point): 17 s on 4 vCPUs (AMD EPYC).", "HSE06 single point with band energies (10 atoms, 192 k-points, bands at 5 k-points): 2.1 min on 16 vCPUs (AMD EPYC).", "HSE06 single point, 3 runs (cell with vacuum): from 1.8 min (20 atoms, 15 k-points) to 51 min (60 atoms, 9 k-points) on 16 vCPUs (AMD EPYC), summing to 59 min.", "Together these used 100 vCPU-hours.", "These runs were for 6 cuts of its faces together."]}}